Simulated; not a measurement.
{"formula": "NaMgBi", "space_group": "P4/nmm", "property": "spin–orbit splittings at the band edges", "method": {"name": "r²SCAN with spin–orbit coupling", "program": "dft", "known_error": "In our tests on 11 semiconductors with no atom heavier than tellurium, r²SCAN's split-off energies were typically 5% under the measured ones (in Carrier and Wei, arXiv:cond-mat/0403409), while its gaps are usually too narrow, and its spin splittings have had only one test against measurement (Sakano et al., arXiv:1205.3005)."}, "notes": ["The bands, and so the gap, were made self-consistent with spin–orbit coupling, with no atom moved.", "The crystal has an inversion, which with time reversal keeps every level twofold, so no band's spins are split.", "The remaining notes are on the crystal's structure and ground state.", "The ground state's two gaps alone don't show whether spin–orbit coupling has inverted the bands.", "Without spin–orbit coupling, the gap in r²SCAN+rVV10 of a compound of Pb, Bi or Po can be far wider than the real one, as it is in PbTe and Bi₂Te₃.", "With spin–orbit coupling a gap in r²SCAN+rVV10 is usually too narrow, unless the bands are inverted, so it needn't be nearer the real one than the gap without."], "caution": "Some of these results are doubtful; see the notes after them.", "values": {"r²SCAN_gap_without_the_coupling_eV": 0.78, "r²SCAN_gap_with_the_coupling_eV": 0.25, "valence_top_at": "Γ", "conduction_bottom_at": "Γ", "valence_spin_splitting_meV": 0, "valence_spin_splitting_coefficient_α_eV_Å": 0, "conduction_spin_splitting_meV": 0, "conduction_spin_splitting_coefficient_α_eV_Å": 0}, "structure": {"origin_choice": 2, "cell": {"a": 4.689, "c": 7.76}, "sites": [["Na", "2c", 0.25, 0.25, 0.3534], ["Mg", "2a", 0.75, 0.25, 0], ["Bi", "2c", 0.25, 0.25, 0.7674]], "relaxed_in": "r²SCAN+rVV10", "starting_structure": "a calculated one, made by putting other elements into a structure from the Materials Project or the Crystallography Open Database and relaxing it with the learned potential PET-OMat"}, "ground_state": {"method": "r²SCAN+rVV10", "program": "dft", "energy_above_hull_meV_per_atom": 0, "magnetic_order": "none"}, "notes_on_the_results": {"notes": ["In so narrow a gap the coupling may have inverted the bands, which this calculation doesn't check.", "Without the coupling, neither edge is a threefold level that lies clear of the other bands, so no split-off energy is given."]}, "run_times": {"this_property": ["r²SCAN single point, 2 runs (6 atoms): 4 s (75 k-points) and 4 s (216 k-points) on 4 vCPUs (AMD EPYC).", "r²SCAN single point with band energies, 2 runs (6 atoms, 128 k-points): 5 s (bands at 10 k-points) and 6 s (bands at 89 k-points) on 4 vCPUs (AMD EPYC).", "r²SCAN+SOC single point with band energies (6 atoms, 96 k-points, with a search for the band edges over many further k-points): 4 s on 16 vCPUs (AMD EPYC).", "Together these used 2.3 vCPU-minutes."]}}